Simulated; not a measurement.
{"formula": "C12H8N6", "space_group": "P2_1/c", "property": "orbital make-up of the electronic states", "method": {"name": "r²SCAN+rVV10, with Löwdin's projections of the states", "program": "our DFT code", "known_error": "In our tests on 61 crystals, our DFT code and VASP agreed within 0.05 eV on a centre and 1 point on a share nine times in ten, but another choice of orbitals often changes a share by 10 to 60% of itself, and typically moves a centre by 0.1 eV, or by 0.3 for an early metal's d and 0.7 for a metal's p."}, "notes": ["Our DFT code projects the states on free atoms' orbitals, made orthogonal by Löwdin's method, and our own script averages over energy, so counts and shares are approximate.", "A shell's centre is the mean energy of the middle 80% of its filled states, over all its element's atoms, and its marks are the means around their 10% and 90% points. Its count includes its share of the bonds, so a formally empty shell has one too.", "Energies are from the valence-band top, and states are counted down to −12 eV. A shell may have gaps between its marks, so its centre is a mean and needn't be a level. Weight in a distant band can pull a mark far out, and the centre too.", "The shares of the highest filled and the lowest empty state are means over any states that are degenerate with them. Those within 0.3 eV can differ, since a flatter band nearby can outweigh that state.", "The rest of the states lies in shells that aren't named, such as most elements' outer s, or in no orbital, as between the atoms."], "caution": "Some of these results are doubtful; see the notes after them.", "structure": {"cell": {"a": 4.965, "b": 5.267, "c": 18.488, "beta": 92.1}, "sites": [["C", "4e", 0.046, 0.114, 0.3429], ["C", "4e", 0.0808, 0.2241, 0.1009], ["C", "4e", 0.0907, 0.5658, 0.8974], ["C", "4e", 0.1712, 0.5812, 0.2055], ["C", "4e", 0.2893, 0.2071, 0.1529], ["C", "4e", 0.3096, 0.5311, 0.9519], ["H", "4e", 0.055, 0.0776, 0.0602], ["H", "4e", 0.1776, 0.2762, 0.3386], ["H", "4e", 0.2176, 0.7227, 0.2469], ["H", "4e", 0.4243, 0.0447, 0.153], ["N", "4e", 0.3381, 0.1175, 0.704], ["N", "4e", 0.3428, 0.7095, 0.0036], ["N", "4e", 0.4631, 0.1785, 0.4477]], "relaxed_in": "r²SCAN+rVV10", "starting_structure": "a measured one from the Crystallography Open Database"}, "values": {"filled_shells": {"C 2p": {"electrons_per_atom": 2.7, "centre_eV": -5.23, "lower_mark_eV": -9.9, "upper_mark_eV": -1.3}, "H 1s": {"electrons_per_atom": 0.7, "centre_eV": -5.94, "lower_mark_eV": -10.0, "upper_mark_eV": -3.1}, "N 2p": {"electrons_per_atom": 3.3, "centre_eV": -4.19, "lower_mark_eV": -9.6, "upper_mark_eV": -0.5}}, "shares_within_0.3_eV_of_the_valence_band_top_percent": {"N 2p": 73, "C 2p": 9, "the rest": 18}, "shares_within_0.3_eV_of_the_conduction_band_bottom_percent": {"N 2p": 93, "C 2p": 4, "the rest": 3}, "shares_of_the_highest_filled_state_percent": {"N 2p": 72, "C 2p": 10, "the rest": 18}, "shares_of_the_lowest_empty_state_percent": {"N 2p": 92, "C 2p": 5, "the rest": 3}}, "ground_state": {"method": "r²SCAN+rVV10", "program": "our DFT code", "energy_above_hull_meV_per_atom": 327, "magnetic_order": "none"}, "notes_on_the_results": {"notes": ["What a shell has below the lowest energy that is counted, as in the 2s bands of N, O and F, is left out, so its count can be short. That limit may run through a band here, so the marks and centres of H 1s may depend on it.", "The remaining notes are on the crystal's structure and ground state.", "In our tests on crystals of molecules, so narrow a gap in r²SCAN+rVV10 was typically 25 to 40% narrower than HSE06's, which may itself be too narrow."]}, "run_times": {"this_property": ["Our DFT code, r²SCAN+rVV10 single point with density of states (52 atoms, 75 k-points, 363-point k-mesh for the density of states): 63 s on 16 vCPUs (AMD EPYC)."]}}